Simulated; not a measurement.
{"case": "Cd in place of Al or Ga at the interface of Al₀.₅Ga₀.₅As on GaAs(001)", "method": "The results below are calculated by density functional theory, and not measured. Each follows the name of its functional. The learned potential PET-MAD relaxed 94 starting structures. From its lowest and displacements of the best, r²SCAN in our DFT code (PAW, 500 eV, Gaussian smearing of 0.1 eV) relaxed 20 to 0.02 eV/Å on a shifted 3×3 k-mesh, and gave the listed sites' values on 7×7. The cell keeps the clean superlattice's size. HSE06, also in our DFT code, ran on the whole cell at r²SCAN's structures. Its value is its difference from r²SCAN on 2×2, added to r²SCAN's. Taking that on 2×2 with another shift instead moves the energies and shifts that are given by up to 0.01 eV. For 4 of HSE06's sites our DFT code warned that a state with a gap or unpaired electrons might lie lower, which wasn't pursued. Band edges are the bulk crystal's in the same functional, placed in the cell by the potential at its atoms. For the lower density, only each region's lowest site, and any undistorted rival of a distorted one, were relaxed again by r²SCAN in a wider cell, with spin where they had it and values on 4×4. The meshes leave a change of under about 0.03 eV between the densities unresolved. A site has spin only where a moment is given. Nothing has spin–orbit coupling.", "check_against_measurements": "Eight partition energies, of B, P and As between Si or Ge and SiGe and of Be and Zn at junctions on GaAs and InP, were compared with values worked out from measured concentrations, after scaling to the measured alloy where that differed. r²SCAN had the preferred side right in all eight and missed them by 0.05 eV (root mean square), and HSE06 by 0.07 eV, against 0.12 eV for guessing no preference. Arsenic was tested only against Ge, and the values on Si are means over two ordered alloys, of which that with 25% Ge gave P no preference. No measurement tested the segregation energies to the interface itself, the shifts, the offsets, any interstitial, any other dopant or host, or any other sort of junction.", "numerical_checks": "In 13 cases at such junctions, r²SCAN single points in VASP came within 0.02 eV of our DFT code's for one segregation energy each and any shift, and a finer k-mesh moved those by up to 0.02 eV. A longer search found no lower site for that energy. In eight more, with Li, Na, Cu, Br, Tl, Pb, Sc and Cd, r²SCAN in VASP came within 0.03 eV.", "limits": "This is one ordered interface at 0 K, with one dopant atom in each cell. It has no steps, dislocations, vacancies, clusters or second phases, which can dominate a real sample, and nothing tests whether so much of the dopant would dissolve.", "interface": "Calculated figures here are r²SCAN's, unless another method is named. The cell is a coherent (001) superlattice of 28 Å of GaAs and 28 Å of Al₀.₅Ga₀.₅As, in the zinc-blende structure, at r²SCAN's lattice constant of GaAs (a = 5.667 Å). The Al₀.₅Ga₀.₅As is compressed by 0.1% in the plane. The Al₀.₅Ga₀.₅As is an ordered stand-in for the random alloy, in which every As has two Al and two Ga neighbours. Its cations have the CuAu order, along an axis in the interface's plane. The two crystals share a plane of As at each interface, which is counted with the crystal below it. The atoms and the period were relaxed in r²SCAN from the ideal lattice's sites. No intermixed or stepped interface was tried, and there are no dislocations.", "definitions": "The segregation energy is that of the cell with Cd on the lowest site found at the interface, less that with it on the lowest found in one side's interior, both in place of Al or Ga. It is negative where the dopant prefers the interface, which reaches from about 4.5 Å under the boundary to 3.6 Å over it. The boundary is the height at which GaAs, below, meets Al₀.₅Ga₀.₅As. The energies in sites count from that lowest site at the interface. Every cell is neutral and has one dopant, so in an interior too the dopants form a sheet. Its carriers can pass to the other side, 1 to 2 nm away, so that reference isn't a bulk crystal's at a set Fermi level. The shift is the rise that the dopant gives to the bands of Al₀.₅Ga₀.₅As against those of GaAs, from the electrostatic potential at each side's deep atoms, followed along its slope to the boundary. Only one of the cell's two interfaces is doped. An offset is the edge of Al₀.₅Ga₀.₅As less that of GaAs. Sites that replace different atoms are compared at the chemical potentials that the crystals GaAs and AlGaAs₂ set. It wasn't tried in place of As or as an interstitial, where it may lie lower.", "dopant_density_in_1e14_per_cm2": 1.56, "segregation_energy_eV": {"from the interior of GaAs": {"r2SCAN": 0.01, "HSE06": 0.01}, "from the interior of Al₀.₅Ga₀.₅As": {"r2SCAN": -0.03, "HSE06": -0.04}}, "band_offset_shift_eV": {"r2SCAN": null, "HSE06": null}, "lowest_site_at_the_interface": {"relaxed_in": "r2SCAN", "place": "the fourth atomic layer of GaAs", "sort": "in place of Ga", "height_over_the_boundary_A": -4.3, "neighbours": "4 As at 2.57 to 2.58 Å", "replaces_atom": 67}, "partition_energy_eV": {"inside Al₀.₅Ga₀.₅As less inside GaAs": {"r2SCAN": 0.04, "HSE06": 0.05}}, "band_offsets_eV": {"r2SCAN": {"clean": {"valence": -0.25, "conduction": 0.26}}, "HSE06": {"clean": {"valence": -0.25, "conduction": 0.24}}}, "at_a_lower_density_in_r2SCAN": {"dopant_density_in_1e14_per_cm2": 0.78, "segregation_energy_eV": {"from the interior of GaAs": 0.03, "from the interior of Al₀.₅Ga₀.₅As": -0.03}, "band_offset_shift_eV": null, "neighbours_at_the_interface": "4 As at 2.58 to 2.59 Å"}, "sites": [{"relaxed_in": "r2SCAN", "place": "the interior of GaAs", "sort": "in place of Ga", "height_over_the_boundary_A": -15.6, "neighbours": "4 As at 2.57 Å", "replaces_atom": 33, "counts_as_the_interface": false, "energy_eV": {"r2SCAN": -0.01, "HSE06": -0.01}}, {"relaxed_in": "r2SCAN", "place": "the eighth atomic layer of GaAs", "sort": "in place of Ga", "height_over_the_boundary_A": -9.9, "neighbours": "4 As at 2.57 Å", "replaces_atom": 49, "counts_as_the_interface": false, "energy_eV": {"r2SCAN": -0.01}}, {"relaxed_in": "r2SCAN", "place": "the fourth atomic layer of GaAs", "sort": "in place of Ga", "height_over_the_boundary_A": -4.3, "neighbours": "4 As at 2.57 to 2.58 Å", "replaces_atom": 67, "counts_as_the_interface": true, "energy_eV": {"r2SCAN": 0.0, "HSE06": 0.0}, "band_offset_shift_eV": {"r2SCAN": null, "HSE06": null}}, {"relaxed_in": "r2SCAN", "place": "the second atomic layer of GaAs", "sort": "in place of Ga", "height_over_the_boundary_A": -1.4, "neighbours": "4 As at 2.57 to 2.59 Å", "replaces_atom": 75, "counts_as_the_interface": true, "energy_eV": {"r2SCAN": 0.0}, "band_offset_shift_eV": {"r2SCAN": null}}, {"relaxed_in": "r2SCAN", "place": "the first atomic layer of Al₀.₅Ga₀.₅As", "sort": "in place of Ga", "height_over_the_boundary_A": 1.4, "neighbours": "4 As at 2.58 to 2.59 Å", "replaces_atom": 83, "counts_as_the_interface": true, "energy_eV": {"r2SCAN": 0.0, "HSE06": 0.01}, "band_offset_shift_eV": {"r2SCAN": null, "HSE06": null}}, {"relaxed_in": "r2SCAN", "place": "the first atomic layer of Al₀.₅Ga₀.₅As", "sort": "in place of Al", "height_over_the_boundary_A": 1.4, "neighbours": "4 As at 2.57 to 2.59 Å", "replaces_atom": 81, "counts_as_the_interface": true, "energy_eV": {"r2SCAN": 0.02}, "band_offset_shift_eV": {"r2SCAN": null}}, {"relaxed_in": "r2SCAN", "place": "the interior of Al₀.₅Ga₀.₅As", "sort": "in place of Al", "height_over_the_boundary_A": 12.8, "neighbours": "4 As at 2.58 to 2.59 Å", "replaces_atom": 113, "counts_as_the_interface": false, "energy_eV": {"r2SCAN": 0.06}}, {"relaxed_in": "r2SCAN", "place": "the interior of Al₀.₅Ga₀.₅As", "sort": "in place of Ga", "height_over_the_boundary_A": 12.8, "neighbours": "4 As at 2.59 Å", "replaces_atom": 115, "counts_as_the_interface": false, "energy_eV": {"r2SCAN": 0.03, "HSE06": 0.04}}], "change_in_an_electrons_potential_energy": {"about": "In r²SCAN, with the dopant on that lowest site: the median over the other atoms in slices of 4 Å, against the deep atoms of GaAs.", "height_over_the_boundary_A": [-26, -22, -18, -14, -10, -6, -1, 2, 6, 10, 14, 18, 22, 26, 28], "eV": [-0.02, -0.03, -0.02, -0.01, 0.03, 0.11, 0.13, 0.09, 0.07, 0.05, 0.03, 0.02, 0.0, -0.01, -0.02]}, "why_null": ["For r²SCAN's shift, HSE06's shift, the lower density's shift and a shift in sites: the doped cell has a partly filled band or bent bands, so that the shift depends on where it's read."], "structures": {"about": "Cartesian positions in Å, both relaxed in r²SCAN. The doped one has the lowest site at the interface, and began from PET-MAD's relaxed structure. Atoms count from 1.", "cell": [[8.0147, 0.0, 0.0], [0.0, 8.0147, 0.0], [0.0, 0.0, 56.7324]], "boundary_z": 27.62, "clean": ["Ga 0.001 0.000 0.704", "Ga 4.008 4.008 0.704", "Ga 4.007 0.001 0.701", "Ga 0.001 4.008 0.701", "As 2.005 0.001 2.119", "As 6.013 4.009 2.119", "As 6.011 -0.002 2.119", "As 2.004 4.005 2.119", "Ga 2.004 2.003 3.536", "Ga 6.013 6.011 3.536", "Ga 2.005 6.011 3.534", "Ga 6.011 2.003 3.533", "As 4.008 2.004 4.951", "As 0.002 6.010 4.951", "As 4.009 6.010 4.951", "As 0.000 2.002 4.951", "Ga 0.001 -0.001 6.368", "Ga 4.008 4.007 6.368", "Ga 4.008 0.000 6.367", "Ga 0.001 4.006 6.367", "As 2.005 0.000 7.784", "As 6.012 4.008 7.785", "As 6.012 0.000 7.784", "As 2.005 4.006 7.784", "Ga 2.004 2.003 9.201", "Ga 6.012 6.011 9.202", "Ga 2.005 6.011 9.200", "Ga 6.010 2.004 9.200", "As 4.008 2.005 10.618", "As 0.001 6.011 10.617", "As 4.008 6.012 10.618", "As -0.001 2.004 10.617", "Ga -0.001 0.000 12.034", "Ga 4.007 4.008 12.035", "Ga 4.006 0.001 12.034", "Ga 0.000 4.008 12.034", "As 2.003 0.002 13.451", "As 6.010 4.010 13.451", "As 6.010 0.003 13.450", "As 2.003 4.009 13.451", "Ga 2.001 2.006 14.867", "Ga 6.009 6.014 14.867", "Ga 2.002 6.013 14.868", "Ga 6.008 2.006 14.867", "As 4.005 2.007 16.284", "As -0.002 6.013 16.284", "As 4.006 6.014 16.284", "As -0.003 2.006 16.284", "Ga -0.002 0.002 17.700", "Ga 4.005 4.010 17.701", "Ga 4.004 0.003 17.701", "Ga -0.003 4.010 17.700", "As 2.000 0.003 19.118", "As 6.008 4.011 19.118", "As 6.008 0.004 19.117", "As 2.000 4.010 19.117", "Ga 2.001 2.007 20.535", "Ga 6.008 6.015 20.534", "Ga 2.001 6.014 20.534", "Ga 6.008 2.007 20.534", "As 4.004 2.006 21.951", "As -0.003 6.013 21.950", "As 4.004 6.014 21.951", "As -0.003 2.007 21.951", "Ga -0.002 0.002 23.366", "Ga 4.005 4.010 23.366", "Ga 4.005 0.002 23.368", "Ga -0.003 4.010 23.368", "As 2.000 0.000 24.783", "As 6.007 4.008 24.783", "As 6.011 0.001 24.783", "As 2.003 4.008 24.783", "Ga 2.004 2.004 26.198", "Ga 6.011 6.012 26.198", "Ga 2.004 6.011 26.201", "Ga 6.012 2.004 26.201", "As 4.006 2.003 27.619", "As -0.002 6.011 27.619", "As 4.009 6.009 27.619", "As 0.003 2.003 27.619", "Al 0.002 -0.001 29.036", "Al 4.009 4.006 29.037", "Ga 4.009 -0.001 29.037", "Ga 0.001 4.007 29.036", "As 2.002 -0.002 30.456", "As 6.010 4.006 30.456", "As 6.015 -0.003 30.457", "As 2.007 4.004 30.457", "Al 2.006 2.000 31.876", "Al 6.012 6.009 31.876", "Ga 2.005 6.008 31.878", "Ga 6.013 2.002 31.878", "As 4.007 2.003 33.297", "As -0.002 6.010 33.297", "As 4.012 6.006 33.297", "As 0.006 1.998 33.297", "Al 0.002 -0.003 34.717", "Al 4.009 4.004 34.717", "Ga 4.010 -0.003 34.718", "Ga 0.001 4.005 34.717", "As 2.003 -0.001 36.137", "As 6.010 4.007 36.137", "As 6.016 -0.005 36.137", "As 2.008 4.002 36.137", "Al 2.005 2.001 37.557", "Al 6.012 6.008 37.557", "Ga 2.005 6.008 37.557", "Ga 6.012 2.001 37.558", "As 4.006 2.004 38.977", "As -0.002 6.011 38.977", "As 4.011 6.006 38.978", "As 0.004 1.999 38.977", "Al 0.000 -0.002 40.397", "Al 4.007 4.005 40.398", "Ga 4.007 -0.002 40.398", "Ga 0.000 4.005 40.397", "As 2.001 0.001 41.818", "As 6.008 4.009 41.818", "As 6.013 -0.004 41.818", "As 2.006 4.003 41.817", "Al 2.002 2.002 43.238", "Al 6.010 6.010 43.238", "Ga 2.002 6.010 43.238", "Ga 6.010 2.003 43.238", "As 4.003 2.006 44.658", "As -0.004 6.013 44.658", "As 4.008 6.008 44.658", "As 0.001 2.001 44.658", "Al -0.003 0.000 46.078", "Al 4.004 4.007 46.078", "Ga 4.004 0.000 46.078", "Ga -0.003 4.007 46.078", "As 1.998 0.004 47.498", "As 6.005 4.011 47.498", "As 6.011 -0.001 47.498", "As 2.003 4.006 47.498", "Al 2.001 2.005 48.918", "Al 6.008 6.012 48.918", "Ga 2.001 6.012 48.918", "Ga 6.008 2.005 48.918", "As 4.002 2.008 50.338", "As -0.005 6.015 50.338", "As 4.007 6.010 50.338", "As 0.000 2.002 50.338", "Al -0.002 0.001 51.759", "Al 4.005 4.009 51.759", "Ga 4.006 0.002 51.757", "Ga -0.002 4.008 51.757", "As 2.001 0.003 53.178", "As 6.008 4.012 53.178", "As 6.010 0.000 53.179", "As 2.003 4.006 53.179", "Al 2.003 2.005 54.598", "Al 6.010 6.013 54.598", "Ga 2.003 6.012 54.599", "Ga 6.010 2.006 54.599", "As 4.005 2.007 56.016", "As -0.002 6.013 56.016", "As 4.008 6.010 56.016", "As 0.000 2.003 56.016"], "doped": ["Ga 0.003 -0.010 0.690", "Ga 4.010 3.998 0.690", "Ga 4.010 -0.010 0.687", "Ga 0.003 3.998 0.688", "As 2.007 -0.008 2.104", "As 6.014 3.999 2.104", "As 6.013 -0.011 2.104", "As 2.006 3.996 2.104", "Ga 2.007 1.994 3.519", "Ga 6.014 6.001 3.519", "Ga 2.007 6.001 3.516", "Ga 6.014 1.994 3.516", "As 4.011 1.993 4.933", "As 0.004 6.002 4.932", "As 4.010 6.001 4.933", "As 0.003 1.993 4.932", "Ga 0.003 -0.010 6.347", "Ga 4.011 3.997 6.347", "Ga 4.011 -0.010 6.348", "Ga 0.003 3.997 6.345", "As 2.006 -0.010 7.763", "As 6.015 3.997 7.761", "As 6.015 -0.010 7.763", "As 2.006 3.997 7.761", "Ga 2.006 1.995 9.177", "Ga 6.016 6.000 9.177", "Ga 2.006 6.000 9.177", "Ga 6.016 1.995 9.177", "As 4.011 1.996 10.589", "As 0.004 6.000 10.594", "As 4.011 5.998 10.589", "As 0.003 1.995 10.594", "Ga 0.004 -0.010 12.008", "Ga 4.011 3.998 12.009", "Ga 4.011 -0.010 11.998", "Ga 0.004 3.998 12.013", "As 2.012 -0.010 13.414", "As 6.013 3.998 13.425", "As 6.010 -0.010 13.414", "As 2.010 3.998 13.425", "Ga 2.014 1.988 14.837", "Ga 6.009 6.007 14.837", "Ga 2.014 6.007 14.837", "Ga 6.009 1.988 14.837", "As 4.011 1.990 16.258", "As 0.004 6.017 16.235", "As 4.011 6.007 16.258", "As 0.004 1.978 16.234", "Ga 0.004 -0.009 17.682", "Ga 4.011 3.998 17.677", "Ga 4.011 -0.009 17.691", "Ga 0.004 3.998 17.618", "As 2.003 -0.009 19.100", "As 6.045 3.998 19.043", "As 6.019 -0.009 19.100", "As 1.977 3.998 19.043", "Ga 1.999 2.021 20.500", "Ga 6.023 5.975 20.500", "Ga 1.999 5.976 20.501", "Ga 6.023 2.021 20.500", "As 4.011 2.072 21.850", "As 0.003 6.006 21.942", "As 4.011 5.925 21.849", "As 0.004 1.991 21.942", "Ga 0.002 -0.009 23.396", "Ga 4.010 3.999 23.333", "Cd 4.009 -0.009 23.367", "Ga 0.003 3.998 23.367", "As 1.925 -0.010 24.877", "As 6.008 3.998 24.784", "As 6.093 -0.008 24.875", "As 2.012 3.999 24.785", "Ga 1.978 2.002 26.230", "Ga 6.040 5.995 26.229", "Ga 1.978 5.994 26.232", "Ga 6.039 2.002 26.232", "As 4.007 2.000 27.630", "As -0.001 5.971 27.688", "As 4.011 5.997 27.630", "As 0.003 2.025 27.687", "Al 0.001 -0.009 29.059", "Al 4.010 3.998 29.053", "Ga 4.009 -0.009 29.042", "Ga 0.003 3.998 29.116", "As 2.008 -0.008 30.478", "As 5.995 3.998 30.502", "As 6.010 -0.010 30.478", "As 2.024 3.998 30.502", "Al 2.011 1.989 31.903", "Al 6.008 6.007 31.903", "Ga 2.012 6.008 31.905", "Ga 6.006 1.988 31.905", "As 4.006 1.992 33.330", "As 0.000 6.006 33.318", "As 4.013 6.005 33.330", "As 0.004 1.990 33.318", "Al 0.002 -0.009 34.738", "Al 4.009 3.998 34.740", "Ga 4.010 -0.009 34.748", "Ga 0.002 3.998 34.733", "As 2.001 -0.007 36.161", "As 6.012 4.000 36.157", "As 6.018 -0.011 36.162", "As 2.007 3.996 36.157", "Al 2.005 1.996 37.576", "Al 6.014 6.001 37.576", "Ga 2.005 6.001 37.575", "Ga 6.015 1.996 37.576", "As 4.007 1.997 38.993", "As 0.000 6.003 38.996", "As 4.012 5.999 38.993", "As 0.005 1.993 38.996", "Al 0.002 -0.009 40.412", "Al 4.010 3.998 40.411", "Ga 4.010 -0.009 40.410", "Ga 0.002 3.998 40.413", "As 2.004 -0.007 41.829", "As 6.011 4.000 41.830", "As 6.015 -0.012 41.829", "As 2.009 3.996 41.830", "Al 2.006 1.994 43.247", "Al 6.013 6.002 43.247", "Ga 2.006 6.002 43.247", "Ga 6.013 1.994 43.246", "As 4.008 1.997 44.666", "As 0.000 6.004 44.665", "As 4.012 5.999 44.666", "As 0.005 1.992 44.665", "Al 0.003 -0.009 46.082", "Al 4.010 3.998 46.083", "Ga 4.010 -0.009 46.082", "Ga 0.003 3.998 46.081", "As 2.004 -0.007 47.501", "As 6.012 4.000 47.501", "As 6.016 -0.012 47.501", "As 2.008 3.995 47.501", "Al 2.006 1.994 48.918", "Al 6.014 6.002 48.918", "Ga 2.006 6.002 48.917", "Ga 6.014 1.994 48.917", "As 4.008 1.997 50.336", "As 0.001 6.005 50.336", "As 4.012 5.998 50.336", "As 0.005 1.991 50.336", "Al 0.003 -0.010 51.755", "Al 4.010 3.998 51.755", "Ga 4.010 -0.010 51.751", "Ga 0.003 3.998 51.751", "As 2.006 -0.007 53.172", "As 6.013 4.000 53.172", "As 6.014 -0.012 53.172", "As 2.007 3.995 53.172", "Al 2.007 1.994 54.589", "Al 6.014 6.001 54.589", "Ga 2.007 6.001 54.589", "Ga 6.014 1.994 54.589", "As 4.010 1.996 56.005", "As 0.002 6.003 56.005", "As 4.011 5.999 56.005", "As 0.004 1.992 56.005"]}, "run_times": ["r²SCAN relaxation in our DFT code, 21 runs (160 atoms): 239 to 754 s each on 16 vCPUs (AMD EPYC).", "search of the dopant's sites with the learned potential PET-MAD (160 atoms): 197 s on 16 vCPUs (AMD EPYC).", "r²SCAN single point in our DFT code, 12 runs (2 to 160 atoms): 5 to 185 s each on 16 vCPUs (AMD EPYC, Intel Xeon).", "r²SCAN single point in our DFT code, 17 runs (160 atoms): 251 to 567 s each on 32 vCPUs (AMD EPYC).", "HSE06 single point in our DFT code, 10 runs (160 atoms): 166 to 227 s each on 32 vCPUs (AMD EPYC).", "r²SCAN relaxation in our DFT code, 4 runs (320 atoms): 195 to 279 s each on 32 vCPUs (AMD EPYC).", "r²SCAN single point in our DFT code, 4 runs (320 atoms): 318 to 464 s each on 60 vCPUs (AMD EPYC, Intel Xeon).", "r²SCAN band edges of a bulk crystal in our DFT code, 4 runs (2 to 8 atoms): 2 to 16 s each on 16 vCPUs (AMD EPYC).", "HSE06 band edges of a bulk crystal in our DFT code, 2 runs (2 to 8 atoms): 8 to 33 s each on 16 vCPUs (AMD EPYC)."]}